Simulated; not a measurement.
{"formula": "Rb2NiF6", "space_group": "Fm-3m", "property": "lattice thermal conductivity", "of": {"temperature_K": 600}, "method": {"name": "the phonons' Boltzmann equation with three-phonon, four-phonon and isotope scattering, and wave-like tunnelling between branches, on forces from r²SCAN+U", "program": "The DFT code, phono3py 4.13 and FourPhonon 1.3, with our own scripts for the force constants", "known_error": "In our tests near 300 K, some in PBEsol, crystals that were too anharmonic for this method or had imaginary modes came out at 0.3 to 4 times the measured value."}, "notes": ["Wavevectors q are in the reciprocal axes of the conventional cell.", "The remaining notes are on the crystal's structure and ground state.", "In a compound of low-spin Fe, Co or Ni without moments, the gap in r²SCAN+U can be too wide as well as too narrow."], "caution": "Some of these results are doubtful; see the notes after them.", "structure": {"cell": {"a": 8.408}, "sites": [["Rb", "8c", 0.25, 0.25, 0.25], ["Ni", "4a", 0, 0, 0], ["F", "24e", 0.2117, 0, 0]], "relaxed_in": "r²SCAN+U (U = 2.4 eV on Ni)", "starting_structure": "a measured one from the Crystallography Open Database"}, "values": {"conductivity_W_per_m_K": null}, "ground_state": {"method": "r²SCAN+U", "program": "dft", "energy_above_hull_meV_per_atom": 0, "magnetic_order": "none"}, "notes_on_the_results": {"notes": ["The conductivity isn't settled, since at 600 K the calculated widths of its phonons are on average 20.2% of their frequencies, counting none as over 100%, and we trust this perturbation theory only up to 8%. Without four-phonon scattering, whose calculated rates are unsure once they are so high, the mean width would be 2.0%. The fitted force constants give no imaginary phonon.", "The solution itself came to 0.84 W/(m K), as a mean over directions. That and the figures below may be far off, and count as no values. In our tests, crystals that were too anharmonic mostly came out at 0.4 to 0.9 times their measured conductivities, but CuI at 4 times. The force constants were fitted to the forces in 56 randomly displaced supercells, with Born charges found by perturbation theory with r²SCAN+U.", "The heat capacity is 2.38 MJ/(m³ K). In displacements as large as classical thermal motion's, the cubic forces are 26% of the harmonic ones. The strongest bonds set that figure, which says little of a loosely held atom. Over all the modes, most of which carry little heat, the phonons' widths are on average 20.2% of their frequencies, and would be 2.0% without four-phonon scattering. Four-phonon collisions make 37% of the scattering of those that carry the heat.", "Half of the heat is carried by phonons below 44 cm⁻¹, and nine tenths below 80, in a spectrum that reaches 673 and whose widest gap runs from 353 to 518. Half is carried by free paths of over 3.7 nm, in modes that hold 2.1% of the heat capacity. Half is carried by phonons that are faster than 1.6 km/s, and half by those that live longer than 2.1 ps. These medians follow whichever modes still carry the heat, so more scattering can raise them.", "By frequency, 17% of the heat is carried below 20 cm⁻¹, and from there, in steps of 10 cm⁻¹, the shares are 11, 15, 20, 13, 9, 5, 5 and 1%, with 4% above 100. By branch, counted from the lowest at each wavevector, the first 6 carry 27, 28, 30, 2, 4 and 4%, and the other 21 together 5%.", "These are the 8 modes with the largest shares of the heat on this mesh of 1,331 wavevectors, each with its number of equivalent wavevectors, its frequency, speed and lifetime, and their joint share: branch 3 at q = (1/11, 1/11, 1/11), ×8, 19 cm⁻¹, 3.0 km/s, 7.0 ps, 3.9%; branch 3 at q = (3/11, 1/11, 1/11), ×24, 36 cm⁻¹, 2.9 km/s, 3.2 ps, 3.4%; branch 3 at q = (2/11, 0, 0), ×6, 22 cm⁻¹, 3.0 km/s, 8.9 ps, 3.3%; branch 1 at q = (2/11, 2/11, 0), ×12, 16 cm⁻¹, 1.6 km/s, 12 ps, 2.1%; branch 2 at q = (1/11, 1/11, 1/11), ×8, 10 cm⁻¹, 1.6 km/s, 13 ps, 2.1%; branch 1 at q = (1/11, 1/11, 1/11), ×8, 10 cm⁻¹, 1.6 km/s, 13 ps, 2.1%; branch 3 at q = (5/11, 3/11, 1/11), ×48, 61 cm⁻¹, 2.4 km/s, 1.6 ps, 2.0%; branch 3 at q = (4/11, 2/11, 0), ×24, 47 cm⁻¹, 2.7 km/s, 2.5 ps, 2.0%. The modes nearest Γ also stand for the longer waves that the mesh misses, so their shares, and those of the lowest frequencies, depend on the mesh. The four-phonon rates are sampled at random, so the lifetime and share of a mode that is scattered mostly that way can be far off.", "It would be 77% higher without four-phonon scattering, the same with one isotope of each element, and the same by relaxation times, which treat every collision as resisting the flow. The rise without four-phonon scattering is more than those collisions' share suggests, partly since it rests on modes with little other scattering, which are sampled coarsely. Tunnelling between modes gives 40% of it, or 0.34 W/(m K), which is left out of the shares of the heat above. Our own correction for the longest sound waves, which phono3py's mesh samples poorly, gives 5% of the conductivity. In grains of 100 nm, whose walls scatter every phonon, it is 0.80 W/(m K), or 95% as much. That includes 0.34 W/(m K) of tunnelling, which was calculated again with the walls' scattering added to the modes' widths. Of the heat in those grains, tunnelling aside, half is carried below 45 cm⁻¹ and nine tenths below 81, and the lowest three branches carry 85%. Tunnelling isn't calculated again for the mean values without four-phonon scattering and with one isotope of each element, but is held at 0.34 W/(m K).", "By the fitted force constants, the lowest optical mode at Γ is 86 cm⁻¹, with 100% of its kinetic energy on Rb; and the lowest mode of the waves that double the cell, at L, is 42 cm⁻¹, moving the atoms mostly across the wavevector, with 45% of its kinetic energy on Rb, 35% on F and 19% on Ni. A mode can be low because its atoms are heavy, so these shares needn't show which atom is held most loosely.", "At 600 K its phonons are strongly damped. Heat then also shifts their frequencies, which is left out, and can change the value by a third or more.", "A separate calculation of its harmonic spectrum, by frozen waves, found no imaginary mode at its own wavevectors."]}, "run_times": {"this_property": ["Drawing of randomly displaced supercells: 1 s on 4 vCPUs (AMD EPYC).", "r²SCAN+U single point, 58 runs: from 8 s (27 atoms, 4 k-points) to 45 s (45 atoms, 2×2×2 k-mesh) on 4 vCPUs (AMD EPYC), summing to 18 min.", "r²SCAN+U single point, 2 runs (45 atoms, 12 k-points): 17 s each on 16 vCPUs (AMD EPYC).", "r²SCAN+U DFPT permittivity and Born charges with their ground state (9 atoms, 4×4×4 k-mesh): 29 s on 4 vCPUs (AMD EPYC).", "phono3py and FourPhonon, phonon Boltzmann transport with three-phonon scattering and randomly sampled four-phonon processes, after a fit of force constants to given forces (9 atoms, 1,331 three-phonon q-points): 61 s on 16 vCPUs (Intel Xeon).", "Together these used 1.7 vCPU-hours."]}}